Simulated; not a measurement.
{"formula": "K2CeW3O12", "space_group": "R-3m", "property": "band gap", "method": {"name": "HSE06, without phonons or spin–orbit coupling, but for the values that name the coupling", "program": "dft", "known_error": "In our three tests on gaps that end in an empty f level, HSE06 without spin–orbit coupling lay 0 to 1.1 eV above the measured optical gap."}, "notes": ["The change that spin–orbit coupling makes to the gap is from HSE06 made self-consistent with it.", "Coordinates of k are in the reciprocal axes of the conventional cell."], "structure": {"cell": {"a": 7.382, "c": 18.83}, "sites": [["K", "6c", 0, 0, 0.3381], ["Ce", "3a", 0, 0, 0], ["W", "9d", 0.5, 0, 0.5], ["O", "18h", 0.1204, 0.8796, 0.1784], ["O", "18h", 0.1442, 0.8558, 0.9324]], "relaxed_in": "r²SCAN", "starting_structure": "a calculated one from the Alexandria database"}, "values": {"band_gap_eV": 3.34, "gap_type": "direct", "valence_top_at": "zone-boundary point k = (0, 0, 1.5)", "conduction_bottom_at": "zone-boundary point k = (0, 0, 1.5)", "least_direct_gap_eV": 3.34, "band_gap_with_spin_orbit_eV": 3.27, "least_direct_gap_with_spin_orbit_eV": 3.27}, "ground_state": {"method": "r²SCAN", "program": "dft", "energy_above_hull_meV_per_atom": 84, "band_gap_eV": 2.18, "band_gap_with_spin_orbit_eV": 2.04, "magnetic_order": "none"}, "run_times": {"this_property": ["HSE06 single point with band energies, 2 runs (18 atoms): 29 s (3×3×3 k-mesh, bands at 3 k-points) and 35 s (16 k-points, bands at 1 k-point) on 16 vCPUs.", "HSE06+SOC single point with band energies (18 atoms, 16 k-points, bands at 1 k-point): 85 s on 16 vCPUs (AMD EPYC).", "Together these used 40 vCPU-minutes."]}}